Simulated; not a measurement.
{"formula": "Ag3TeF7", "space_group": "Cmc2_1", "property": "band gap", "method": {"name": "HSE06, without phonons or spin–orbit coupling, but for the values that name the coupling", "program": "dft", "known_error": "In our tests on 80 compounds of Cu or Ag, HSE06 missed the measured gap by 0.35 eV on average, and was usually too narrow."}, "notes": ["HSE06's band edges were sought on its k-mesh, at points where the ground state's bands lie at or near their edges, and where its own levels pointed to a narrower gap. So a place that symmetry doesn't fix is usually taken from those bands, and is only rough.", "The change that spin–orbit coupling makes to the gap is from HSE06 made self-consistent with it.", "Coordinates of k are in the reciprocal axes of the conventional cell."], "structure": {"cell": {"a": 7.532, "b": 10.508, "c": 9.1}, "sites": [["Ag", "4a", 0, 0.0319, 0], ["Ag", "8b", 0.2357, 0.2071, 0.2916], ["Te", "4a", 0, 0.4667, 0.0008], ["F", "4a", 0, 0.0818, 0.2601], ["F", "4a", 0, 0.2303, 0.8741], ["F", "4a", 0, 0.4489, 0.6862], ["F", "8b", 0.1817, 0.3974, 0.4641], ["F", "8b", 0.1952, 0.3739, 0.1042]], "relaxed_in": "r²SCAN", "starting_structure": "a calculated one from the Alexandria database"}, "values": {"band_gap_eV": 3.9, "gap_type": "indirect", "valence_top_at": "zone-boundary point k = (0.5, 0.5, 0)", "conduction_bottom_at": "Γ", "least_direct_gap_eV": 3.99, "least_direct_gap_at": "near k = (0.25, 0.11, 0)", "band_gap_with_spin_orbit_eV": 3.82, "least_direct_gap_with_spin_orbit_eV": 3.86}, "ground_state": {"method": "r²SCAN", "program": "dft", "energy_above_hull_meV_per_atom": 61, "band_gap_eV": 2.47, "band_gap_with_spin_orbit_eV": 2.4, "magnetic_order": "none"}, "run_times": {"this_property": ["HSE06 single point with band energies, 2 runs (22 atoms): 37 s (32 k-points, bands at 1 k-point) and 42 s (16 k-points, bands at 2 k-points) on 16 vCPUs (AMD EPYC).", "HSE06+SOC single point with band energies (22 atoms, 16 k-points, bands at 2 k-points): 2.5 min on 32 vCPUs (AMD EPYC).", "Together these used 1.7 vCPU-hours."]}}